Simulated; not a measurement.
{"formula": "FeF2", "space_group": "P4_2/mnm", "property": "the elastic constants, and the bulk, shear and Young's moduli", "method": {"name": "small strains, starting from the crystal as relaxed in rev-vdW-DF2", "program": "VASP 6.6.1", "run_in": "rev-vdW-DF2", "as_run": ["VASP strained the relaxed crystal, in rev-vdW-DF2."], "in_general": "The cell is strained slightly along each independent direction, its atoms are relaxed, and the elastic constants are read from the stresses, in the ground state's own method and magnetic order. The moduli are Hill's means for a dense polycrystal at 0 K. They say how a perfect crystal gives at first, and nothing of when it yields or breaks. Our DFT code, VASP or ABINIT gives the forces and stresses, and our own scripts fit the constants to them. Outside our DFT code they also relax the atoms, and they correct VASP's stress for its cutoff."}, "notes": ["VASP strained the relaxed crystal, in rev-vdW-DF2."], "caution": "Some of these results are doubtful; see the notes after them.", "values": {"bulk_modulus_in_GPa": 102, "shear_modulus_in_GPa": 31, "Young's_modulus_in_GPa": 85}, "structure": {"cell": {"a": 4.671, "c": 3.344}, "sites": [["Fe", "2a", 0, 0, 0], ["F", "4f", 0.3, 0.3, 0]], "relaxed_in": "rev-vdW-DF2", "starting_structure": "a measured one from the Crystallography Open Database"}, "notes_on_the_results": {"notes": ["Elastic constants in GPa (atoms relaxed under strains of about 1%, x along a and y in the plane of a and b): C₁₁ = 115, C₁₂ = 92.5, C₁₃ = 85.6, C₃₃ = 167, C₄₄ = 33.3, C₆₆ = 74.2.", "A polycrystal, by Hill's mean: bulk modulus 102 GPa, shear modulus 31.4 GPa, Young's modulus 85.5 GPa, Poisson's ratio 0.36. The crystal is so anisotropic that the mean is only a rough guide, since Reuss's and Voigt's bounds put the shear modulus between 25.8 and 37.0 GPa."]}, "run_times": {"this_calculation": ["The learned potential PET-OMat, finite-difference Hessian to precondition DFT's relaxation, 5 runs (6 atoms): 11 s each on 4 vCPUs (AMD EPYC), summing to 55 s.", "VASP, rev-vdW-DF2 relaxation in a fixed cell for the elastic constants, 5 runs (6 atoms, 4,500 k-points, spin-polarised, 3 steps): 9.9 min to 2.8 h each on 16 vCPUs, summing to 6.4 h.", "Together these used 103 vCPU-hours."]}}